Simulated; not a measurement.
{"material": "amorphous Si₀.₅Ta₀.₅O₁.₉₃N₀.₂₁ on GaN", "family": "amorphous insulators on GaN and silicon carbide", "design": {"channel": "GaN", "host": "Si", "guest": "Ta", "share": 0.5, "nitrogen": 0.1}, "what": "one periodic stack of amorphous Si₀.₅Ta₀.₅O₁.₉₃N₀.₂₁ and GaN(0001), with two interfaces", "formula": "Ga120Ta18H18N128O78Si18", "method": "Quenched from the melt with the learned potential PET-MAD, and partly relaxed in r²SCAN with the channel's inner planes held. The barriers use this stack's line-up, HSE06 edges for the channel, and dielectric-dependent PBE0 edges for the vibrating glass. The channel is two mirrored halves, whose backs are capped with hydrogen and face each other across a gap.", "check_against_measurements": {"summary": "Barriers for holes were compared with 18 photoemission values from three groups, mostly of simple oxides on GaN. A change of insulator within one group's values was 0.63 eV off, against 1.03 eV for predicting no change, but among the metal oxides alone it was hardly better than predicting no change. Barriers for electrons failed the same check (1.6 eV off, no better than no change), and oxynitrides, the interface's own dipole and the other properties are unchecked.", "properties": {"barrier for holes": {"bar": "missed, with an error in a change of 0.63 eV, where 0.5 was allowed and predicting no change gives 1.03", "least_change_taken_as_resolved": "0.65 eV"}}, "failed": {"barrier for electrons": "an error in a change of 1.63 eV, against a bar of 0.50 and 1.60 for predicting no change"}}, "known_limit": "Against 12 measured cases on GaN and SiC, ten of this method's conduction edges were within about 0.8 eV, as often high as low. MgO's was about 3 eV too low, and that of an oxide of Al and Ti 1.5 eV too high. So a change in the barrier for electrons between insulators was no better than predicting none.", "caveats": ["By our own rule, a cell is partly crystallised if its cations' strongest Bragg peak is over half a perfect crystal's. Glassy ones have 0.15 to 0.4 of it, and some lie between.", "The hybrid's gaps of these glasses can miss those of real films by about 2 eV either way. Silica's is 9.9 eV against a measured 8.9 (Afanas'ev and Stesmans, 2000), and MgO's barriers on GaN are 2.3 eV for holes and 0.1 for electrons, against a measured 1.2 and 2.8 (Supardan and colleagues, 2019)."], "against_photoemission": "This very pair wasn't compared. In the check's SiO₂ on GaN, the barrier for holes is within 0.1 eV of the median of 2 series of measurements (whose values span 1.2 eV). In the check's Ta₂O₅ on GaN, the insulator's conduction edge over the channel's valence edge is 0.78 eV above one group's measured value, and the barrier for holes is 0.44 eV above one group's measured value. Nitrogen moves the valence edge, and this design may miss by another amount.", "quench_ps": 13.8, "partly_crystallised": false, "strongest_bragg_peak_of_the_cations": 0.227, "barriers_ev": {"electrons": 1.422, "holes": 1.576}, "r2scan_gap_at_one_k_point_ev": 1.649, "largest_force_left_ev_angstrom": 0.031, "structure_from_learned_potential": {"lattice_angstrom": [[9.567, 5.524, 0.0], [-9.567, 5.524, 0.0], [0.0, 0.0, 46.577]], "sites_fractional": [["Ga", 0.9966, 0.4986, 0.5975], ["Ga", 0.1615, 0.8303, 0.6018], ["Ga", 0.9976, 0.0055, 0.6039], ["Ga", 0.1579, 0.3273, 0.5964], ["Ga", 0.326, 0.6664, 0.6023], ["Ga", 0.3327, 0.1625, 0.6032], ["Ga", 0.4987, 0.4952, 0.6028], ["Ga", 0.6618, 0.8346, 0.6045], ["Ga", 0.4941, 0.0007, 0.604], ["Ga", 0.6774, 0.3365, 0.6059], ["Ga", 0.8278, 0.6694, 0.6035], ["Ga", 0.8097, 0.1394, 0.6047], ["N", 0.1647, 0.6672, 0.5865], ["N", 0.3288, 0.9971, 0.5874], ["N", 0.1674, 0.1659, 0.5884], ["N", 0.3279, 0.4963, 0.5899], ["N", 0.4948, 0.8316, 0.5892], ["N", 0.5033, 0.3292, 0.5904], ["N", 0.6599, 0.666, 0.5884], ["N", 0.8298, 0.991, 0.5876], ["N", 0.6613, 0.1667, 0.5893], ["N", 0.8309, 0.5046, 0.5883], ["N", 0.9954, 0.8364, 0.5899], ["N", 0.9854, 0.3185, 0.5892], ["Ga", 0.1679, 0.6685, 0.5457], ["Ga", 0.3335, 0.9995, 0.5467], ["Ga", 0.1669, 0.1644, 0.5463], ["Ga", 0.3347, 0.5013, 0.5466], ["Ga", 0.5006, 0.8342, 0.5475], ["Ga", 0.5011, 0.3322, 0.548], ["Ga", 0.6663, 0.6678, 0.5472], ["Ga", 0.8325, 0.9984, 0.5467], ["Ga", 0.6656, 0.1668, 0.5476], ["Ga", 0.831, 0.5006, 0.5466], ["Ga", 0.999, 0.8338, 0.5476], ["Ga", 0.9962, 0.3299, 0.5463], ["N", 0.0, 0.5, 0.5329], ["N", 0.1667, 0.8333, 0.5329], ["N", 0.0, 0.0, 0.5329], ["N", 0.1667, 0.3333, 0.5329], ["N", 0.3333, 0.6667, 0.5329], ["N", 0.3333, 0.1667, 0.5329], ["N", 0.5, 0.5, 0.5329], ["N", 0.6667, 0.8333, 0.5329], ["N", 0.5, 0.0, 0.5329], ["N", 0.6667, 0.3333, 0.5329], ["N", 0.8333, 0.6667, 0.5329], ["N", 0.8333, 0.1667, 0.5329], ["Ga", 0.0, 0.5, 0.4909], ["Ga", 0.1667, 0.8333, 0.4909], ["Ga", 0.0, 0.0, 0.4909], ["Ga", 0.1667, 0.3333, 0.4909], ["Ga", 0.3333, 0.6667, 0.4909], ["Ga", 0.3333, 0.1667, 0.4909], ["Ga", 0.5, 0.5, 0.4909], ["Ga", 0.6667, 0.8333, 0.4909], ["Ga", 0.5, 0.0, 0.4909], ["Ga", 0.6667, 0.3333, 0.4909], ["Ga", 0.8333, 0.6667, 0.4909], ["Ga", 0.8333, 0.1667, 0.4909], ["N", 0.1667, 0.6667, 0.4771], ["N", 0.3333, 1.0, 0.4771], ["N", 0.1667, 0.1667, 0.4771], ["N", 0.3333, 0.5, 0.4771], ["N", 0.5, 0.8333, 0.4771], ["N", 0.5, 0.3333, 0.4771], ["N", 0.6667, 0.6667, 0.4771], ["N", 0.8333, 1.0, 0.4771], ["N", 0.6667, 0.1667, 0.4771], ["N", 0.8333, 0.5, 0.4771], ["N", 0.0, 0.8333, 0.4771], ["N", 1.0, 0.3333, 0.4771], ["Ga", 0.1667, 0.6667, 0.4351], ["Ga", 0.3333, 1.0, 0.4351], ["Ga", 0.1667, 0.1667, 0.4351], ["Ga", 0.3333, 0.5, 0.4351], ["Ga", 0.5, 0.8333, 0.4351], ["Ga", 0.5, 0.3333, 0.4351], ["Ga", 0.6667, 0.6667, 0.4351], ["Ga", 0.8333, 1.0, 0.4351], ["Ga", 0.6667, 0.1667, 0.4351], ["Ga", 0.8333, 0.5, 0.4351], ["Ga", 0.0, 0.8333, 0.4351], ["Ga", 1.0, 0.3333, 0.4351], ["N", 0.0, 0.5, 0.4214], ["N", 0.1667, 0.8333, 0.4214], ["N", 0.0, 0.0, 0.4214], ["N", 0.1667, 0.3333, 0.4214], ["N", 0.3333, 0.6667, 0.4214], ["N", 0.3333, 0.1667, 0.4214], ["N", 0.5, 0.5, 0.4214], ["N", 0.6667, 0.8333, 0.4214], ["N", 0.5, 0.0, 0.4214], ["N", 0.6667, 0.3333, 0.4214], ["N", 0.8333, 0.6667, 0.4214], ["N", 0.8333, 0.1667, 0.4214], ["Ga", 0.0, 0.5, 0.3793], ["Ga", 0.1667, 0.8333, 0.3793], ["Ga", 0.0, 0.0, 0.3793], ["Ga", 0.1667, 0.3333, 0.3793], ["Ga", 0.3333, 0.6667, 0.3793], ["Ga", 0.3333, 0.1667, 0.3793], ["Ga", 0.5, 0.5, 0.3793], ["Ga", 0.6667, 0.8333, 0.3793], ["Ga", 0.5, 0.0, 0.3793], ["Ga", 0.6667, 0.3333, 0.3793], ["Ga", 0.8333, 0.6667, 0.3793], ["Ga", 0.8333, 0.1667, 0.3793], ["N", 0.1667, 0.6667, 0.3656], ["N", 0.3333, 1.0, 0.3656], ["N", 0.1667, 0.1667, 0.3656], ["N", 0.3333, 0.5, 0.3656], ["N", 0.5, 0.8333, 0.3656], ["N", 0.5, 0.3333, 0.3656], ["N", 0.6667, 0.6667, 0.3656], ["N", 0.8333, 1.0, 0.3656], ["N", 0.6667, 0.1667, 0.3656], ["N", 0.8333, 0.5, 0.3656], ["N", 0.0, 0.8333, 0.3656], ["N", 1.0, 0.3333, 0.3656], ["H", 0.3333, 1.0, 0.3437], ["H", 0.1667, 0.1667, 0.3437], ["H", 0.3333, 0.5, 0.3437], ["H", 0.5, 0.8333, 0.3437], ["H", 0.6667, 0.6667, 0.3437], ["H", 0.6667, 0.1667, 0.3437], ["H", 0.8333, 0.5, 0.3437], ["H", 0.0, 0.8333, 0.3437], ["H", 1.0, 0.3333, 0.3437], ["Ga", 0.0046, 0.5035, 0.0018], ["Ga", 0.1724, 0.8359, 0.9999], ["Ga", 0.0014, 0.0013, 0.0036], ["Ga", 0.1657, 0.3333, 0.0018], ["Ga", 0.3348, 0.668, 0.0003], ["Ga", 0.3342, 0.1658, 0.9996], ["Ga", 0.4985, 0.4993, 0.9989], ["Ga", 0.6617, 0.84, 0.998], ["Ga", 0.5015, 0.0064, 0.0024], ["Ga", 0.6776, 0.3412, 0.998], ["Ga", 0.8313, 0.6697, 0.0019], ["Ga", 0.8368, 0.1703, 0.0016], ["N", 0.1708, 0.6713, 0.0148], ["N", 0.3312, 0.0016, 0.0149], ["N", 0.1689, 0.167, 0.0154], ["N", 0.3344, 0.5002, 0.0137], ["N", 0.4987, 0.8373, 0.0146], ["N", 0.5044, 0.3343, 0.0117], ["N", 0.6614, 0.6707, 0.0127], ["N", 0.8323, 0.9987, 0.0138], ["N", 0.6719, 0.1741, 0.014], ["N", 0.8382, 0.5061, 0.0148], ["N", 0.0031, 0.8345, 0.0141], ["N", 0.001, 0.3355, 0.0149], ["Ga", 0.1676, 0.6677, 0.0561], ["Ga", 0.3324, 0.0, 0.0562], ["Ga", 0.1678, 0.1669, 0.0565], ["Ga", 0.3338, 0.5003, 0.0556], ["Ga", 0.4999, 0.8336, 0.0559], ["Ga", 0.501, 0.3332, 0.0547], ["Ga", 0.6653, 0.6675, 0.0552], ["Ga", 0.8322, 0.9991, 0.0559], ["Ga", 0.6676, 0.1686, 0.0558], ["Ga", 0.8338, 0.5001, 0.0561], ["Ga", 0.0011, 0.833, 0.0561], ["Ga", 0.0002, 0.3337, 0.0563], ["N", 0.0, 0.5, 0.0695], ["N", 0.1667, 0.8333, 0.0695], ["N", 0.0, 0.0, 0.0695], ["N", 0.1667, 0.3333, 0.0695], ["N", 0.3333, 0.6667, 0.0695], ["N", 0.3333, 0.1667, 0.0695], ["N", 0.5, 0.5, 0.0695], ["N", 0.6667, 0.8333, 0.0695], ["N", 0.5, 0.0, 0.0695], ["N", 0.6667, 0.3333, 0.0695], ["N", 0.8333, 0.6667, 0.0695], ["N", 0.8333, 0.1667, 0.0695], ["Ga", 0.0, 0.5, 0.1115], ["Ga", 0.1667, 0.8333, 0.1115], ["Ga", 0.0, 0.0, 0.1115], ["Ga", 0.1667, 0.3333, 0.1115], ["Ga", 0.3333, 0.6667, 0.1115], ["Ga", 0.3333, 0.1667, 0.1115], ["Ga", 0.5, 0.5, 0.1115], ["Ga", 0.6667, 0.8333, 0.1115], ["Ga", 0.5, 0.0, 0.1115], ["Ga", 0.6667, 0.3333, 0.1115], ["Ga", 0.8333, 0.6667, 0.1115], ["Ga", 0.8333, 0.1667, 0.1115], ["N", 0.1667, 0.6667, 0.1253], ["N", 0.3333, 1.0, 0.1253], ["N", 0.1667, 0.1667, 0.1253], ["N", 0.3333, 0.5, 0.1253], ["N", 0.5, 0.8333, 0.1253], ["N", 0.5, 0.3333, 0.1253], ["N", 0.6667, 0.6667, 0.1253], ["N", 0.8333, 1.0, 0.1253], ["N", 0.6667, 0.1667, 0.1253], ["N", 0.8333, 0.5, 0.1253], ["N", 0.0, 0.8333, 0.1253], ["N", 1.0, 0.3333, 0.1253], ["Ga", 0.1667, 0.6667, 0.1673], ["Ga", 0.3333, 1.0, 0.1673], ["Ga", 0.1667, 0.1667, 0.1673], ["Ga", 0.3333, 0.5, 0.1673], ["Ga", 0.5, 0.8333, 0.1673], ["Ga", 0.5, 0.3333, 0.1673], ["Ga", 0.6667, 0.6667, 0.1673], ["Ga", 0.8333, 1.0, 0.1673], ["Ga", 0.6667, 0.1667, 0.1673], ["Ga", 0.8333, 0.5, 0.1673], ["Ga", 0.0, 0.8333, 0.1673], ["Ga", 1.0, 0.3333, 0.1673], ["N", 0.0, 0.5, 0.181], ["N", 0.1667, 0.8333, 0.181], ["N", 0.0, 0.0, 0.181], ["N", 0.1667, 0.3333, 0.181], ["N", 0.3333, 0.6667, 0.181], ["N", 0.3333, 0.1667, 0.181], ["N", 0.5, 0.5, 0.181], ["N", 0.6667, 0.8333, 0.181], ["N", 0.5, 0.0, 0.181], ["N", 0.6667, 0.3333, 0.181], ["N", 0.8333, 0.6667, 0.181], ["N", 0.8333, 0.1667, 0.181], ["Ga", 0.0, 0.5, 0.223], ["Ga", 0.1667, 0.8333, 0.223], ["Ga", 0.0, 0.0, 0.223], ["Ga", 0.1667, 0.3333, 0.223], ["Ga", 0.3333, 0.6667, 0.223], ["Ga", 0.3333, 0.1667, 0.223], ["Ga", 0.5, 0.5, 0.223], ["Ga", 0.6667, 0.8333, 0.223], ["Ga", 0.5, 0.0, 0.223], ["Ga", 0.6667, 0.3333, 0.223], ["Ga", 0.8333, 0.6667, 0.223], ["Ga", 0.8333, 0.1667, 0.223], ["N", 0.1667, 0.6667, 0.2368], ["N", 0.3333, 1.0, 0.2368], ["N", 0.1667, 0.1667, 0.2368], ["N", 0.3333, 0.5, 0.2368], ["N", 0.5, 0.8333, 0.2368], ["N", 0.5, 0.3333, 0.2368], ["N", 0.6667, 0.6667, 0.2368], ["N", 0.8333, 1.0, 0.2368], ["N", 0.6667, 0.1667, 0.2368], ["N", 0.8333, 0.5, 0.2368], ["N", 0.0, 0.8333, 0.2368], ["N", 1.0, 0.3333, 0.2368], ["H", 0.3333, 1.0, 0.2587], ["H", 0.1667, 0.1667, 0.2587], ["H", 0.3333, 0.5, 0.2587], ["H", 0.5, 0.8333, 0.2587], ["H", 0.6667, 0.6667, 0.2587], ["H", 0.6667, 0.1667, 0.2587], ["H", 0.8333, 0.5, 0.2587], ["H", 0.0, 0.8333, 0.2587], ["H", 1.0, 0.3333, 0.2587], ["O", 0.3044, 0.1263, 0.6416], ["O", 0.6844, 0.8073, 0.7309], ["O", 0.654, 0.5431, 0.743], ["Si", 0.2736, 0.6269, 0.6737], ["O", 0.3721, 0.3476, 0.9034], ["N", 0.767, 0.0465, 0.9079], ["O", 0.2792, 0.975, 0.6882], ["Si", 0.8053, 0.5387, 0.9417], ["O", 0.1541, 0.3831, 0.7226], ["Ta", 0.9275, 0.4254, 0.6655], ["O", 0.6608, 0.0615, 0.7487], ["N", 0.8334, 0.6858, 0.9615], ["Si", 0.747, 0.0324, 0.9423], ["Si", 0.6269, 0.2226, 0.882], ["N", 0.3397, 0.6757, 0.9601], ["O", 0.8898, 0.6185, 0.768], ["O", 0.2216, 0.3055, 0.77], ["Si", 0.4793, 0.7805, 0.9386], ["O", 0.5401, 0.2889, 0.8671], ["Ta", 0.7121, 0.4746, 0.8605], ["N", 0.4463, 0.9844, 0.6445], ["O", 0.2357, 0.5567, 0.7924], ["O", 0.4812, 0.6309, 0.8134], ["Si", 0.4018, 0.6451, 0.785], ["O", 0.7798, 0.3668, 0.8815], ["Ta", 0.757, 0.0284, 0.8687], ["O", 0.1974, 0.1728, 0.8623], ["N", 0.6331, 0.8816, 0.9584], ["O", 0.836, 0.4666, 0.6983], ["O", 0.873, 0.645, 0.8709], ["O", 0.3985, 0.9905, 0.738], ["Ta", 0.963, 0.9039, 0.8077], ["O", 0.4324, 0.2229, 0.7613], ["Si", 0.1276, 0.452, 0.8162], ["O", 0.1432, 0.7761, 0.7324], ["O", 0.6886, 0.5149, 0.9165], ["O", 0.9202, 0.1428, 0.7462], ["O", 0.9057, 0.903, 0.7686], ["O", 0.1519, 0.2225, 0.6814], ["O", 0.6398, 0.9968, 0.6932], ["O", 0.5236, 0.4926, 0.6414], ["O", 0.0214, 0.0001, 0.9615], ["O", 0.1472, 0.794, 0.8755], ["O", 0.7424, 0.3999, 0.9607], ["O", 0.2983, 0.0709, 0.9026], ["Ta", 0.1758, 0.66, 0.9392], ["Ta", 0.4059, 0.3815, 0.7564], ["Si", 0.2552, 0.186, 0.8943], ["O", 0.6937, 0.3158, 0.7547], ["O", 0.0038, 0.8899, 0.8474], ["O", 0.0509, 0.1002, 0.8133], ["Ta", 0.2414, 0.6976, 0.8646], ["O", 0.374, 0.3609, 0.7161], ["Si", 0.9917, 0.1451, 0.67], ["O", 0.4926, 0.4845, 0.9584], ["O", 0.15, 0.289, 0.964], ["O", 0.5267, 0.4474, 0.7911], ["O", 0.9887, 0.8657, 0.9043], ["O", 0.0012, 0.3397, 0.7968], ["O", 0.6096, 0.9031, 0.8319], ["O", 0.4113, 0.6809, 0.8672], ["Si", 0.482, 0.9072, 0.814], ["Ta", 0.5153, 0.5094, 0.9197], ["O", 0.3078, 0.4995, 0.6774], ["O", 0.7312, 0.8437, 0.8685], ["Ta", 0.4002, 0.0239, 0.9306], ["O", 0.2935, 0.1499, 0.9598], ["O", 0.3498, 0.8406, 0.8361], ["O", 0.9384, 0.2619, 0.6707], ["O", 0.7652, 0.3545, 0.642], ["Si", 0.6471, 0.6363, 0.6543], ["O", 0.8, 0.6757, 0.6423], ["Ta", 0.0549, 0.3151, 0.757], ["O", 0.962, 0.6246, 0.9266], ["Ta", 0.5688, 0.7036, 0.8487], ["O", 0.8759, 0.7408, 0.7205], ["N", 0.4042, 0.8613, 0.9198], ["O", 0.5154, 0.0572, 0.8], ["O", 0.0419, 0.5126, 0.6347], ["N", 0.174, 0.8361, 0.9564], ["O", 0.1161, 0.555, 0.8405], ["Si", 0.1552, 0.1608, 0.9503], ["O", 0.7689, 0.7348, 0.8132], ["O", 0.4295, 0.575, 0.758], ["O", 0.5699, 0.1651, 0.9141], ["O", 0.9851, 0.0895, 0.6381], ["O", 0.3968, 0.7669, 0.6899], ["Ta", 0.7177, 0.5642, 0.7923], ["O", 0.4487, 0.8094, 0.7853], ["Si", 0.2938, 0.9835, 0.6533], ["Ta", 0.5362, 0.1241, 0.7618], ["O", 0.1137, 0.5662, 0.6841], ["O", 0.4875, 0.0619, 0.9663], ["O", 0.3384, 0.6924, 0.6415], ["O", 0.0838, 0.8551, 0.7915], ["O", 0.5849, 0.5566, 0.8671], ["O", 0.6923, 0.0113, 0.6336], ["O", 0.1605, 0.845, 0.6407], ["Ta", 0.001, 0.8231, 0.9426], ["O", 0.129, 0.1561, 0.9164], ["O", 0.641, 0.6295, 0.6893], ["O", 0.8386, 0.1596, 0.9625], ["O", 0.5162, 0.6789, 0.9182], ["N", 0.7481, 0.4692, 0.8214], ["Ta", 0.8378, 0.4733, 0.738], ["O", 0.1859, 0.5998, 0.9016], ["O", 0.8938, 0.0307, 0.6943], ["O", 0.6354, 0.1043, 0.8633], ["O", 0.9748, 0.4337, 0.7463], ["O", 0.1589, 0.0027, 0.735], ["O", 0.1787, 0.3633, 0.8355], ["Si", 0.2506, 0.3667, 0.698], ["Ta", 0.5345, 0.8897, 0.6603], ["Si", 0.7061, 0.6763, 0.7204], ["O", 0.0574, 0.5194, 0.9638], ["Si", 0.0029, 0.7985, 0.8739], ["O", 0.6161, 0.765, 0.6449], ["Ta", 0.7542, 0.9973, 0.7227], ["Si", 0.2527, 0.9355, 0.7209], ["O", 0.9428, 0.1513, 0.8571], ["Ta", 0.0157, 0.8306, 0.7497], ["Si", 0.0936, 0.1974, 0.842]]}, "structure_after_r2scan": {"lattice_angstrom": [[9.567, 5.524, 0.0], [-9.567, 5.524, 0.0], [0.0, 0.0, 46.577]], "sites_fractional": [["Ga", 0.9996, 0.4992, 0.5975], ["Ga", 0.165, 0.8326, 0.6018], ["Ga", 0.0011, 0.0058, 0.6033], ["Ga", 0.1607, 0.3287, 0.5965], ["Ga", 0.3288, 0.6672, 0.6022], ["Ga", 0.3371, 0.1646, 0.6031], ["Ga", 0.5019, 0.4967, 0.6026], ["Ga", 0.6666, 0.8382, 0.6044], ["Ga", 0.4964, 0.0005, 0.6034], ["Ga", 0.6806, 0.3371, 0.6054], ["Ga", 0.8307, 0.6705, 0.6029], ["Ga", 0.8127, 0.1411, 0.604], ["N", 0.1674, 0.6687, 0.5867], ["N", 0.3317, 0.9986, 0.5873], ["N", 0.1713, 0.1674, 0.5885], ["N", 0.3309, 0.4977, 0.5899], ["N", 0.4976, 0.8322, 0.589], ["N", 0.5067, 0.331, 0.5902], ["N", 0.663, 0.6683, 0.5884], ["N", 0.8346, 0.9936, 0.5871], ["N", 0.6635, 0.1667, 0.5891], ["N", 0.8341, 0.5054, 0.5883], ["N", 0.9987, 0.837, 0.5897], ["N", 0.9878, 0.3189, 0.5889], ["Ga", 0.1682, 0.6688, 0.5458], ["Ga", 0.3338, 0.9997, 0.5466], ["Ga", 0.1674, 0.1647, 0.5463], ["Ga", 0.335, 0.5016, 0.5466], ["Ga", 0.5008, 0.8342, 0.5474], ["Ga", 0.5016, 0.3324, 0.5478], ["Ga", 0.6667, 0.6682, 0.5472], ["Ga", 0.833, 0.9986, 0.5464], ["Ga", 0.6657, 0.1668, 0.5473], ["Ga", 0.8315, 0.5007, 0.5466], ["Ga", 0.9995, 0.8338, 0.5475], ["Ga", 0.9965, 0.3299, 0.5462], ["N", 0.0, 0.5, 0.5329], ["N", 0.1667, 0.8333, 0.5329], ["N", 0.0, 0.0, 0.5329], ["N", 0.1667, 0.3333, 0.5329], ["N", 0.3333, 0.6667, 0.5329], ["N", 0.3333, 0.1667, 0.5329], ["N", 0.5, 0.5, 0.5329], ["N", 0.6667, 0.8333, 0.5329], ["N", 0.5, 0.0, 0.5329], ["N", 0.6667, 0.3333, 0.5329], ["N", 0.8333, 0.6667, 0.5329], ["N", 0.8333, 0.1667, 0.5329], ["Ga", 0.0, 0.5, 0.4909], ["Ga", 0.1667, 0.8333, 0.4909], ["Ga", 0.0, 0.0, 0.4909], ["Ga", 0.1667, 0.3333, 0.4909], ["Ga", 0.3333, 0.6667, 0.4909], ["Ga", 0.3333, 0.1667, 0.4909], ["Ga", 0.5, 0.5, 0.4909], ["Ga", 0.6667, 0.8333, 0.4909], ["Ga", 0.5, 0.0, 0.4909], ["Ga", 0.6667, 0.3333, 0.4909], ["Ga", 0.8333, 0.6667, 0.4909], ["Ga", 0.8333, 0.1667, 0.4909], ["N", 0.1667, 0.6667, 0.4771], ["N", 0.3333, 1.0, 0.4771], ["N", 0.1667, 0.1667, 0.4771], ["N", 0.3333, 0.5, 0.4771], ["N", 0.5, 0.8333, 0.4771], ["N", 0.5, 0.3333, 0.4771], ["N", 0.6667, 0.6667, 0.4771], ["N", 0.8333, 1.0, 0.4771], ["N", 0.6667, 0.1667, 0.4771], ["N", 0.8333, 0.5, 0.4771], ["N", 0.0, 0.8333, 0.4771], ["N", 1.0, 0.3333, 0.4771], ["Ga", 0.1667, 0.6667, 0.4351], ["Ga", 0.3333, 1.0, 0.4351], ["Ga", 0.1667, 0.1667, 0.4351], ["Ga", 0.3333, 0.5, 0.4351], ["Ga", 0.5, 0.8333, 0.4351], ["Ga", 0.5, 0.3333, 0.4351], ["Ga", 0.6667, 0.6667, 0.4351], ["Ga", 0.8333, 1.0, 0.4351], ["Ga", 0.6667, 0.1667, 0.4351], ["Ga", 0.8333, 0.5, 0.4351], ["Ga", 0.0, 0.8333, 0.4351], ["Ga", 1.0, 0.3333, 0.4351], ["N", 0.0, 0.5, 0.4214], ["N", 0.1667, 0.8333, 0.4214], ["N", 0.0, 0.0, 0.4214], ["N", 0.1667, 0.3333, 0.4214], ["N", 0.3333, 0.6667, 0.4214], ["N", 0.3333, 0.1667, 0.4214], ["N", 0.5, 0.5, 0.4214], ["N", 0.6667, 0.8333, 0.4214], ["N", 0.5, 0.0, 0.4214], ["N", 0.6667, 0.3333, 0.4214], ["N", 0.8333, 0.6667, 0.4214], ["N", 0.8333, 0.1667, 0.4214], ["Ga", 0.0, 0.5, 0.3793], ["Ga", 0.1667, 0.8333, 0.3793], ["Ga", 0.0, 0.0, 0.3793], ["Ga", 0.1667, 0.3333, 0.3793], ["Ga", 0.3333, 0.6667, 0.3793], ["Ga", 0.3333, 0.1667, 0.3793], ["Ga", 0.5, 0.5, 0.3793], ["Ga", 0.6667, 0.8333, 0.3793], ["Ga", 0.5, 0.0, 0.3793], ["Ga", 0.6667, 0.3333, 0.3793], ["Ga", 0.8333, 0.6667, 0.3793], ["Ga", 0.8333, 0.1667, 0.3793], ["N", 0.1667, 0.6667, 0.3656], ["N", 0.3333, 1.0, 0.3656], ["N", 0.1667, 0.1667, 0.3656], ["N", 0.3333, 0.5, 0.3656], ["N", 0.5, 0.8333, 0.3656], ["N", 0.5, 0.3333, 0.3656], ["N", 0.6667, 0.6667, 0.3656], ["N", 0.8333, 1.0, 0.3656], ["N", 0.6667, 0.1667, 0.3656], ["N", 0.8333, 0.5, 0.3656], ["N", 0.0, 0.8333, 0.3656], ["N", 1.0, 0.3333, 0.3656], ["H", 0.3333, 1.0, 0.3437], ["H", 0.1667, 0.1667, 0.3437], ["H", 0.3333, 0.5, 0.3437], ["H", 0.5, 0.8333, 0.3437], ["H", 0.6667, 0.6667, 0.3437], ["H", 0.6667, 0.1667, 0.3437], ["H", 0.8333, 0.5, 0.3437], ["H", 0.0, 0.8333, 0.3437], ["H", 1.0, 0.3333, 0.3437], ["Ga", 0.0047, 0.501, 0.0016], ["Ga", 0.1732, 0.8345, 0.9992], ["Ga", 0.0013, 0.0002, 0.0036], ["Ga", 0.1654, 0.3319, 0.0012], ["Ga", 0.3355, 0.6668, 0.9997], ["Ga", 0.3342, 0.1655, 0.9996], ["Ga", 0.4988, 0.4978, 0.9986], ["Ga", 0.6609, 0.8383, 0.9975], ["Ga", 0.501, 0.005, 0.0023], ["Ga", 0.6781, 0.3408, 0.9981], ["Ga", 0.8313, 0.6687, 0.0015], ["Ga", 0.836, 0.1684, 0.0011], ["N", 0.171, 0.6699, 0.0144], ["N", 0.3312, 0.0009, 0.0146], ["N", 0.1688, 0.1661, 0.0152], ["N", 0.3344, 0.4986, 0.0133], ["N", 0.499, 0.8362, 0.0144], ["N", 0.5049, 0.3335, 0.0118], ["N", 0.6616, 0.6696, 0.0124], ["N", 0.8318, 0.9972, 0.0136], ["N", 0.6713, 0.1729, 0.0137], ["N", 0.8391, 0.5054, 0.0146], ["N", 0.0038, 0.8336, 0.0139], ["N", 0.0006, 0.333, 0.0147], ["Ga", 0.1677, 0.6677, 0.0559], ["Ga", 0.3322, 0.9998, 0.0561], ["Ga", 0.1677, 0.167, 0.0565], ["Ga", 0.3338, 0.5001, 0.0554], ["Ga", 0.4999, 0.8334, 0.0558], ["Ga", 0.501, 0.3333, 0.0548], ["Ga", 0.6651, 0.6674, 0.0551], ["Ga", 0.832, 0.9989, 0.0558], ["Ga", 0.6675, 0.1684, 0.0557], ["Ga", 0.834, 0.5003, 0.056], ["Ga", 0.0012, 0.8328, 0.056], ["Ga", 0.0001, 0.3333, 0.0562], ["N", 0.0, 0.5, 0.0695], ["N", 0.1667, 0.8333, 0.0695], ["N", 0.0, 0.0, 0.0695], ["N", 0.1667, 0.3333, 0.0695], ["N", 0.3333, 0.6667, 0.0695], ["N", 0.3333, 0.1667, 0.0695], ["N", 0.5, 0.5, 0.0695], ["N", 0.6667, 0.8333, 0.0695], ["N", 0.5, 0.0, 0.0695], ["N", 0.6667, 0.3333, 0.0695], ["N", 0.8333, 0.6667, 0.0695], ["N", 0.8333, 0.1667, 0.0695], ["Ga", 0.0, 0.5, 0.1115], ["Ga", 0.1667, 0.8333, 0.1115], ["Ga", 0.0, 0.0, 0.1115], ["Ga", 0.1667, 0.3333, 0.1115], ["Ga", 0.3333, 0.6667, 0.1115], ["Ga", 0.3333, 0.1667, 0.1115], ["Ga", 0.5, 0.5, 0.1115], ["Ga", 0.6667, 0.8333, 0.1115], ["Ga", 0.5, 0.0, 0.1115], ["Ga", 0.6667, 0.3333, 0.1115], ["Ga", 0.8333, 0.6667, 0.1115], ["Ga", 0.8333, 0.1667, 0.1115], ["N", 0.1667, 0.6667, 0.1253], ["N", 0.3333, 1.0, 0.1253], ["N", 0.1667, 0.1667, 0.1253], ["N", 0.3333, 0.5, 0.1253], ["N", 0.5, 0.8333, 0.1253], ["N", 0.5, 0.3333, 0.1253], ["N", 0.6667, 0.6667, 0.1253], ["N", 0.8333, 1.0, 0.1253], ["N", 0.6667, 0.1667, 0.1253], ["N", 0.8333, 0.5, 0.1253], ["N", 0.0, 0.8333, 0.1253], ["N", 1.0, 0.3333, 0.1253], ["Ga", 0.1667, 0.6667, 0.1673], ["Ga", 0.3333, 1.0, 0.1673], ["Ga", 0.1667, 0.1667, 0.1673], ["Ga", 0.3333, 0.5, 0.1673], ["Ga", 0.5, 0.8333, 0.1673], ["Ga", 0.5, 0.3333, 0.1673], ["Ga", 0.6667, 0.6667, 0.1673], ["Ga", 0.8333, 1.0, 0.1673], ["Ga", 0.6667, 0.1667, 0.1673], ["Ga", 0.8333, 0.5, 0.1673], ["Ga", 0.0, 0.8333, 0.1673], ["Ga", 1.0, 0.3333, 0.1673], ["N", 0.0, 0.5, 0.181], ["N", 0.1667, 0.8333, 0.181], ["N", 0.0, 0.0, 0.181], ["N", 0.1667, 0.3333, 0.181], ["N", 0.3333, 0.6667, 0.181], ["N", 0.3333, 0.1667, 0.181], ["N", 0.5, 0.5, 0.181], ["N", 0.6667, 0.8333, 0.181], ["N", 0.5, 0.0, 0.181], ["N", 0.6667, 0.3333, 0.181], ["N", 0.8333, 0.6667, 0.181], ["N", 0.8333, 0.1667, 0.181], ["Ga", 0.0, 0.5, 0.223], ["Ga", 0.1667, 0.8333, 0.223], ["Ga", 0.0, 0.0, 0.223], ["Ga", 0.1667, 0.3333, 0.223], ["Ga", 0.3333, 0.6667, 0.223], ["Ga", 0.3333, 0.1667, 0.223], ["Ga", 0.5, 0.5, 0.223], ["Ga", 0.6667, 0.8333, 0.223], ["Ga", 0.5, 0.0, 0.223], ["Ga", 0.6667, 0.3333, 0.223], ["Ga", 0.8333, 0.6667, 0.223], ["Ga", 0.8333, 0.1667, 0.223], ["N", 0.1667, 0.6667, 0.2368], ["N", 0.3333, 1.0, 0.2368], ["N", 0.1667, 0.1667, 0.2368], ["N", 0.3333, 0.5, 0.2368], ["N", 0.5, 0.8333, 0.2368], ["N", 0.5, 0.3333, 0.2368], ["N", 0.6667, 0.6667, 0.2368], ["N", 0.8333, 1.0, 0.2368], ["N", 0.6667, 0.1667, 0.2368], ["N", 0.8333, 0.5, 0.2368], ["N", 0.0, 0.8333, 0.2368], ["N", 1.0, 0.3333, 0.2368], ["H", 0.3333, 1.0, 0.2587], ["H", 0.1667, 0.1667, 0.2587], ["H", 0.3333, 0.5, 0.2587], ["H", 0.5, 0.8333, 0.2587], ["H", 0.6667, 0.6667, 0.2587], ["H", 0.6667, 0.1667, 0.2587], ["H", 0.8333, 0.5, 0.2587], ["H", 0.0, 0.8333, 0.2587], ["H", 1.0, 0.3333, 0.2587], ["O", 0.3213, 0.1319, 0.6416], ["O", 0.7002, 0.8038, 0.7303], ["O", 0.6586, 0.5354, 0.7427], ["Si", 0.28, 0.6286, 0.6737], ["O", 0.3741, 0.3414, 0.9032], ["N", 0.7727, 0.042, 0.9075], ["O", 0.292, 0.9779, 0.6885], ["Si", 0.806, 0.5352, 0.9418], ["O", 0.1601, 0.3808, 0.7216], ["Ta", 0.935, 0.4203, 0.665], ["O", 0.6708, 0.0606, 0.7474], ["N", 0.8332, 0.6826, 0.961], ["Si", 0.7473, 0.0274, 0.9418], ["Si", 0.6311, 0.2142, 0.8821], ["N", 0.3391, 0.6727, 0.9594], ["O", 0.8967, 0.6136, 0.7691], ["O", 0.2333, 0.3059, 0.7687], ["Si", 0.4789, 0.7735, 0.9376], ["O", 0.5447, 0.2813, 0.8674], ["Ta", 0.7172, 0.4675, 0.8616], ["N", 0.457, 0.9857, 0.6442], ["O", 0.2455, 0.552, 0.7917], ["O", 0.4906, 0.6276, 0.8134], ["Si", 0.4122, 0.6424, 0.7849], ["O", 0.7844, 0.3575, 0.882], ["Ta", 0.7642, 0.0252, 0.8683], ["O", 0.2015, 0.1671, 0.8623], ["N", 0.6331, 0.8747, 0.9573], ["O", 0.8389, 0.4529, 0.6982], ["O", 0.8809, 0.6387, 0.8707], ["O", 0.4072, 0.9869, 0.7386], ["Ta", 0.9703, 0.9011, 0.8076], ["O", 0.4477, 0.224, 0.7592], ["Si", 0.1379, 0.4512, 0.8161], ["O", 0.1546, 0.7732, 0.7319], ["O", 0.692, 0.51, 0.916], ["O", 0.9307, 0.1455, 0.7463], ["O", 0.9161, 0.8984, 0.768], ["O", 0.1666, 0.2264, 0.68], ["O", 0.6541, 0.9905, 0.6929], ["O", 0.5291, 0.4917, 0.641], ["O", 0.0231, 0.9974, 0.9615], ["O", 0.1551, 0.7917, 0.8752], ["O", 0.7423, 0.3959, 0.9606], ["O", 0.3009, 0.0649, 0.9022], ["Ta", 0.1707, 0.6475, 0.939], ["Ta", 0.4189, 0.381, 0.7556], ["Si", 0.2572, 0.18, 0.8944], ["O", 0.7081, 0.3158, 0.7551], ["O", 0.0101, 0.8849, 0.8472], ["O", 0.0602, 0.0978, 0.8127], ["Ta", 0.2546, 0.6989, 0.8651], ["O", 0.3859, 0.3661, 0.7153], ["Si", 0.0045, 0.1432, 0.6698], ["O", 0.4961, 0.4806, 0.9581], ["O", 0.15, 0.2872, 0.9633], ["O", 0.535, 0.4427, 0.7912], ["O", 0.9929, 0.8592, 0.904], ["O", 0.0099, 0.3406, 0.7968], ["O", 0.6206, 0.8997, 0.8312], ["O", 0.4219, 0.6791, 0.8666], ["Si", 0.4921, 0.9048, 0.8139], ["Ta", 0.5177, 0.5034, 0.9194], ["O", 0.3169, 0.5029, 0.677], ["O", 0.7427, 0.8423, 0.8678], ["Ta", 0.4009, 0.0119, 0.9294], ["O", 0.2956, 0.1501, 0.9599], ["O", 0.3604, 0.8405, 0.8362], ["O", 0.9487, 0.258, 0.6695], ["O", 0.774, 0.3518, 0.6411], ["Si", 0.6526, 0.634, 0.6543], ["O", 0.8046, 0.674, 0.6418], ["Ta", 0.0666, 0.3181, 0.7569], ["O", 0.9632, 0.6199, 0.9267], ["Ta", 0.5801, 0.7006, 0.8484], ["O", 0.885, 0.7219, 0.7212], ["N", 0.4071, 0.8526, 0.9167], ["O", 0.5279, 0.0554, 0.8], ["O", 0.0507, 0.5081, 0.6343], ["N", 0.1755, 0.8311, 0.9555], ["O", 0.132, 0.5577, 0.8403], ["Si", 0.1566, 0.1582, 0.9504], ["O", 0.7748, 0.7306, 0.8129], ["O", 0.4422, 0.5754, 0.7576], ["O", 0.572, 0.155, 0.9139], ["O", 0.9925, 0.0789, 0.6388], ["O", 0.402, 0.7688, 0.6901], ["Ta", 0.7258, 0.5573, 0.7932], ["O", 0.4569, 0.8063, 0.7853], ["Si", 0.3061, 0.9877, 0.6536], ["Ta", 0.5487, 0.122, 0.7616], ["O", 0.1193, 0.566, 0.6837], ["O", 0.4844, 0.043, 0.9651], ["O", 0.3447, 0.6946, 0.6415], ["O", 0.0919, 0.8512, 0.7919], ["O", 0.5914, 0.5518, 0.8675], ["O", 0.6979, 0.0049, 0.6325], ["O", 0.1716, 0.8511, 0.6406], ["Ta", 0.0022, 0.8208, 0.9424], ["O", 0.1308, 0.1494, 0.9164], ["O", 0.6524, 0.6247, 0.6892], ["O", 0.8368, 0.1552, 0.962], ["O", 0.5148, 0.6706, 0.9175], ["N", 0.7535, 0.4621, 0.8226], ["Ta", 0.8479, 0.4731, 0.7376], ["O", 0.1888, 0.5923, 0.9017], ["O", 0.9106, 0.0317, 0.695], ["O", 0.638, 0.0958, 0.863], ["O", 0.9896, 0.44, 0.746], ["O", 0.166, 0.9969, 0.7352], ["O", 0.1876, 0.3598, 0.8349], ["Si", 0.2607, 0.3693, 0.6975], ["Ta", 0.5404, 0.8866, 0.6604], ["Si", 0.7166, 0.6693, 0.7204], ["O", 0.0545, 0.5073, 0.9635], ["Si", 0.0094, 0.7928, 0.8736], ["O", 0.6194, 0.7615, 0.6453], ["Ta", 0.7681, 0.9944, 0.7227], ["Si", 0.2629, 0.9343, 0.7211], ["O", 0.9489, 0.1488, 0.8561], ["Ta", 0.0268, 0.8231, 0.7506], ["Si", 0.1003, 0.1941, 0.8415]]}, "definitions": "The barrier for holes is the channel's valence edge less the insulator's, and that for electrons is the insulator's conduction edge less the channel's. By our own rule, the glass's valence edge passes over one filled level for every 20 anions, which in oxides usually puts it 0.2 to 0.7 eV under the highest, and with nitrogen can put it further. Its conduction edge passes over up to as many empty levels that are spread over fewer than ten atoms.", "run_times": ["r²SCAN and HSE06 on the channel's crystal (4 atoms): 11 s on 16 vCPUs (Intel Xeon).", "melt, quench and vibrations of the glass with PET-MAD, 6 runs (107 atoms): 2,102 to 2,209 s each on 4 vCPUs (AMD EPYC).", "r²SCAN relaxation of the glass in the DFT code, 6 runs (107 atoms): 176 to 230 s each on 16 vCPUs (AMD EPYC, Intel Xeon).", "levels of the glass in the DFT code, once with HSE06 and twice with dielectric-dependent PBE0, 6 runs (107 atoms): 232 to 495 s each on 16 vCPUs (AMD EPYC, Intel Xeon).", "melt and quench of the insulator on the channel with PET-MAD, 10 runs (290 atoms): 1,155 to 1,581 s each on 16 vCPUs (AMD EPYC).", "r²SCAN relaxation of the stack in the DFT code, 10 runs (380 atoms): 465 to 951 s each on 16 vCPUs (AMD EPYC, Intel Xeon)."]}